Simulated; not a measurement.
{"formula": "DyCuSn", "space_group": "P6_3mc", "property": "plasma frequency and Fermi velocity", "method": {"name": "r²SCAN", "program": "Our DFT code and BoltzTraP2 26.3.1", "known_error": "In our tests on 28 metals, its plasma frequencies missed the measured ones by 13% in the median and were mostly too high, most of all in the magnets Fe and FeSn, at 1.7 and 2.6 times the measured."}, "notes": ["BoltzTraP2 interpolated the bands from 135 irreducible k-points. The sums over the Fermi surface are at 300 K, without spin–orbit coupling. The plasma frequency is Drude's, unscreened. All electrons are taken to have one mean free path λ, which isn't calculated. Correlations that make electrons heavier are left out.", "The remaining notes are on the crystal's structure and ground state.", "Dy is calculated as trivalent, with its 4f electrons held in the core, so their moment and levels are left out. Its PAW file is pslibrary's, regenerated with an added f projector that was set by agreement with VASP.", "The ground state's values with spin–orbit coupling are our DFT code's without it, plus the changes that VASP finds in r²SCAN, since our DFT code can't add it with our PAW files that hold 4f electrons in the core."], "values": {"plasma_frequency_eV": 2.01, "rms_fermi_velocity_1e5_m_per_s": 5.35, "resistivity_times_mean_free_path_1e-16_ohm_m2": 72.5, "lowest_plasma_frequency_eV": 1.33, "highest_plasma_frequency_eV": 2.27, "resistivity_times_mean_free_path_along_best_axis_1e-16_ohm_m2": 58.7, "resistivity_times_mean_free_path_along_worst_axis_1e-16_ohm_m2": 136}, "structure": {"cell": {"a": 4.503, "c": 7.277}, "sites": [["Dy", "2a", 0, 0, 0], ["Cu", "2b", "1/3", "2/3", 0.1739], ["Sn", "2b", "1/3", "2/3", 0.7693]], "relaxed_in": "r²SCAN", "starting_structure": "a calculated one from the Materials Project"}, "ground_state": {"method": "r²SCAN", "program": "our DFT code", "energy_above_hull_meV_per_atom": 0, "magnetic_order_without_4f_moments": "none"}, "notes_on_the_results": {"notes": ["The plasma frequency is 2.27 eV in the ab plane and 1.33 along c, with a root mean square of 2.01. On their own k-mesh, these sums have 0.11 states per eV and atom at the Fermi level.", "The resistivity times λ is 58.7 × 10⁻¹⁶ Ω m² in the ab plane and 136 along c, with a harmonic mean of 72.5."]}, "run_times": {"this_property": ["Our DFT code, r²SCAN single point with band energies, 2 runs (6 atoms, 486 k-points): 15 s (bands at 56 k-points) and 23 s (bands at 135 k-points) on 4 vCPUs (AMD EPYC).", "Our DFT code, r²SCAN single point with band energies (6 atoms, 486 k-points, bands at 320 k-points): 15 s on 16 vCPUs (AMD EPYC).", "BoltzTraP2, band interpolation and Boltzmann transport, 2 runs (6 atoms, 4 bands): 4 s (56 irreducible k-points) and 4 s (135 irreducible k-points) on 4 vCPUs (AMD EPYC).", "Together these used 7.1 vCPU-minutes."]}}